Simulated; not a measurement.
{"formula": "Na3Ca2AuO6", "space_group": "C2/m", "property": "Bader charges", "method": {"name": "r²SCAN, with Bader's analysis of the density", "program": "our DFT code", "known_error": "In our tests on over 100 crystals, our DFT code's and VASP's mean charges of an element differed by 0.01 e in the median, and by about 0.3 e at most, in perchlorates, where our DFT code's match a calculation with all the electrons."}, "notes": ["A Bader charge is not an oxidation state: in a salt it's usually smaller, and in an alloy it also counts how the atoms share the space.", "Our own script averages the atoms' charges, and gives any maximum of the density on a bond between two like atoms of a non-metal or metalloid to those atoms.", "The values leave out spin–orbit coupling.", "The remaining notes are on the crystal's structure and ground state.", "In our tests on compounds of Rh, Ir, Pd, Pt or Au with oxygen or a halogen, the gap in r²SCAN was typically 30 to 50% narrower than HSE06's, which may itself be too wide."], "structure": {"cell": {"a": 5.703, "b": 9.881, "c": 5.781, "beta": 109.22}, "sites": [["Na", "2a", 0, 0, 0], ["Na", "4g", 0, 0.3431, 0], ["Ca", "4h", 0, 0.1673, 0.5], ["Au", "2d", 0, 0.5, 0.5], ["O", "4i", 0.2731, 0, 0.7104], ["O", "8j", 0.2195, 0.3525, 0.718]], "relaxed_in": "r²SCAN", "starting_structure": "a calculated one from the Alexandria database"}, "values": {"mean_charges_e": {"Na": 0.86, "Ca": 1.54, "Au": 1.55, "O": -1.21}, "mean_basin_volumes_Å3": {"Na": 8.4, "Ca": 11.4, "Au": 12.7, "O": 15.5}}, "ground_state": {"method": "r²SCAN", "program": "our DFT code", "energy_above_hull_meV_per_atom": 0, "magnetic_order": "none"}, "run_times": {"this_property": ["Our DFT code, r²SCAN single point with Bader charges (12 atoms, 294 k-points): 40 s on 4 vCPUs (Intel Xeon)."]}}